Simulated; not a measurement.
{"film": "amorphous In–Zn oxide (In:Zn = 1:1)", "defect": "one added F", "series": "Added F atoms in amorphous In–Zn oxide (In:Zn = 1:1), from site to site", "method": "Plane-wave PAW DFT in our DFT code, at the one k-point (¼, ¼, ¼) and at the film's own fixed lattice. r²SCAN found the structures, with the middle of a smooth cutoff at 330 eV in the searches and then at 540 eV. HSE06, DD-PBE0 and HISS are single points at those structures, at 510 eV. DD-PBE0 has 1/ε∞ = 0.248 of exact exchange, by the film's calculated ε∞, and HISS is a double range-separated hybrid. An even number of electrons was relaxed without spin, and then tested for a lower magnetic state in r²SCAN, but not in the hybrids. \"HSE06, relaxed\" is no single point, but has each structure converged again in HSE06. At each charge DFT relaxed starting structures about the site. Where a first round of those gave a form of the wanted sort, with an even number of electrons, a learned potential proposed more. The lowest form of that sort was taken, which needn't be the lowest in the cell. Where hops were searched, it then settled, step by step, into any lower minimum that it reaches with its charge kept, either over less than 0.2 eV or, if that minimum is no hop away, by a way no higher than its lowest hop. The film wasn't annealed about it. Only the ion F⁻ was searched, between the film's atoms or in the place of an O that it pushes out. The first starts lay within about 3.5 Å of the chosen O, and were followed wherever they relaxed to. A formation energy has the Fermi level at the same method's conduction edge, counts F from ½F₂ at rest, and has Kumagai and Oba's correction for a charge's images. The edges are from a 2×2×2 mesh through Γ. Electrons that spread over more than a quarter of the atoms are the band's, and give no value. Atoms' charges and spins, lengths and harmonic wavenumbers are r²SCAN's, the last with all but the defect's own atoms held. A free energy adds the ideal gases, those atoms' modes and an O₂'s spin states, less the chosen O's three modes for each O of the film that those atoms include or replace, and no other change in the film's vibrations or edges. To see whether the glass itself had relaxed, each of r²SCAN's forms was undone and relaxed, which can miss a gain. A form one hop away wasn't, and may include one. It's the end of a hop that was recorded, and others may end lower. In, Ga and Zn count as bonded to O, F or N within 2.65, 2.35 and 2.5 Å, and to Cl within 0.35 more. Two anions are bonded within 2.1 Å, or 2.3 with Cl. A metal's count of O leaves out an added O₂. Its bond to O is broken or made if it passes that length by 0.15 Å on both sides. Coordinates are in Å from the middle of the defect's anions, or from the O that has most of a lone hole, as are a form's distances to the chosen site and to other forms. The film's change leaves out any atom that is added or taken out, with its bonds.", "film's_making": "The film is modelled by 7 cubic, periodic and stoichiometric cells of 162 atoms, with no surface and no hydrogen of their own. A learned potential cooled each from a melt, at 10 K/ps from 1,900 to 700 K, at no pressure. 5 more of this film's cells were dropped for beginning to crystallise. r²SCAN relaxed the cells to zero pressure, though a cube keeps a shear stress of about 1 GPa, and aged them: it put a vacancy (neutral, and +2) or a proton at each O, or a hydride beside each metal atom, relaxed, undid that and relaxed again, and kept any form that was over 0.04 eV lower with no O–O or metal–metal bond. A wider search can still find lower ones. A sputtered or ALD film isn't made so, and its structure may differ.", "known_errors": "At 30 sites of ten such defects in three compositions, r²SCAN's search was repeated with up to twice the starts and other random shakes. Of their 55 forms, 51 kept their energy within 0.05 eV. The other four differed by 0.3 to 0.5 eV (20 to 35% of r²SCAN's mean gap), two each way, so a search can miss a lower form. In cells four times as large, relaxed again in r²SCAN at the lower cutoff and with no new search, 55 formation energies moved by 0.13 eV, and 39 levels by 0.12 (root mean squares; both about 9% of that gap). Those of charged added O, of two holes and of two trapped electrons moved by up to 0.5. At the same structures, 16 r²SCAN levels differed in VASP by 0.04 eV, and 47 formation energies by 0.08 (root mean squares; 3 and 6% of that gap).", "lab_check": "No energy or level of this defect in an amorphous film was compared with a measurement, so those and their trends with composition are unchecked. In crystals, the enthalpies of making ZnF₂ and GaF₃ from their metals' oxides and F₂, with O₂ given off, were compared with measured ones, at 298 K and with r²SCAN's harmonic modes. HSE06's were 2.5% off (0.05 eV for each F; a root mean square), within our bar of 0.2 eV, r²SCAN's and DD-PBE0's 3%, and HISS's 6%. HSE06's gap of amorphous InGaZnO₄ is 21% under measured ones, and DD-PBE0's and HISS's are 8 to 9% over.", "cell": {"atoms": "In36 Zn36 O90", "side_Å": 12.76, "film's_density_g/cm³": 6.32}, "site": "cell 4, site 161, an O that was chosen at random, apart from its cell's others", "cell's_gap_eV": {"r²SCAN": 0.91, "HSE06": 1.94, "DD-PBE0": 2.61, "HISS": 2.85, "HSE06, relaxed": 2.01}, "calculated_static_permittivity_in_the_correction": 14.6, "charges": [{"charge": "−1", "starting_structures": "54", "it_is": "a fluoride ion", "its_anions": [{"atom": "F", "its_metals_(and_how_many_O_each_has)": "Zn at 2.04 Å (3 O), Zn at 2.09 Å (4 O), In at 2.16 Å (5 O)", "Bader_charge_e": -0.81}], "from_the_chosen_site_Å": 6.17, "film's_change": {"furthest_move": "Zn by 1.05 Å", "move_over_0.5_Å": "1 Zn, 1 O and 1 In", "bonds_broken": "1 In–O and 2 Zn–O", "bonds_made": "1 In–O and 1 Zn–O"}, "atoms_within_3.5_Å_xyz": "F 0.00 0.00 0.00; Zn -0.43 -0.07 -2.00; Zn -0.17 -2.05 0.38; In 0.64 0.61 1.97; O -0.67 -1.95 -1.62; O -2.33 0.22 -1.30; O -0.07 -1.36 2.31; O 2.02 1.63 0.79; Zn 1.71 1.86 -1.17; O -1.15 1.82 1.78; O 1.15 0.67 -2.69; In -2.75 1.29 0.47; Zn -2.60 -1.77 -1.03; O 1.74 -2.76 0.61; Zn -0.46 3.34 0.66; O 3.37 -0.60 -0.70", "its_own_atoms'_wavenumbers_cm⁻¹": [449, 275, 160], "formation_energy_eV": {"r²SCAN": -3.06, "HSE06": -2.96, "DD-PBE0": -3.27, "HISS": -3.68, "HSE06, relaxed": -2.98}, "of_which_the_images'_correction_in_r²SCAN_eV": 0.05, "to_add_for_a_free_energy_eV": {"against": "1 bar of F₂", "100 °C": 0.32}}], "notes": ["At charge −1, the film doesn't go back once the defect is undone, but in r²SCAN stays 0.16 eV over where it began."], "note_on_the_runs": "A run of rough relaxations has up to four, with the time of all and the steps of the longest.", "run_times": ["rough r²SCAN relaxations of a search, in our DFT code, 16 runs (162 to 163 atoms): 83 to 1,050 s each on 4 vCPUs (AMD EPYC, Intel Xeon).", "relaxations with a learned potential, and not DFT (163 atoms): 7 s on one shared H100.", "r²SCAN relaxation and single point, in our DFT code, 2 runs (162 to 163 atoms): 213 to 396 s each on 8 vCPUs (AMD EPYC 9755).", "single points in HSE06, DD-PBE0, HISS, with the search for lower states, in our DFT code (163 atoms): 56 s on one H100.", "HSE06 relaxation and single point, in our DFT code (163 atoms): 23 s on one H100.", "r²SCAN force constants by finite differences, in our DFT code, 2 runs (162 to 163 atoms): 191 to 249 s each on 8 vCPUs (AMD EPYC, AMD EPYC 9755).", "the molecule F₂ in each method, with its modes, in our DFT code (2 atoms): 193 s on 8 vCPUs (Intel Xeon).", "rough r²SCAN relaxations of a search, in our DFT code (162 atoms): 11 s on one H200.", "r²SCAN relaxation and single point, in our DFT code (162 atoms): 17 s on one H200.", "single points in HSE06, DD-PBE0, HISS, with the search for lower states, in our DFT code (162 atoms): 47 s on one H200.", "HSE06 relaxation and single point, in our DFT code (162 atoms): 29 s on one H200.", "single points in r²SCAN, HSE06, DD-PBE0, HISS, with the search for lower states, in our DFT code (162 atoms): 127 s on one H200.", "single points in HSE06, with the search for lower states, in our DFT code (162 atoms): 40 s on one H200."]}